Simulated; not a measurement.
{"formula": "YAuO3", "space_group": "P2_1/m", "property": "orbital make-up of the electronic states", "method": {"name": "r²SCAN, with Löwdin's projections of the states", "program": "our DFT code", "known_error": "In our tests on 61 crystals, our DFT code and VASP agreed within 0.05 eV on a centre and 1 point on a share nine times in ten, but another choice of orbitals often changes a share by 10 to 60% of itself, and typically moves a centre by 0.1 eV, or by 0.3 for an early metal's d and 0.7 for a metal's p."}, "notes": ["Our DFT code projects the states on free atoms' orbitals, made orthogonal by Löwdin's method, and our own script averages over energy, so counts and shares are approximate.", "A shell's centre is the mean energy of the middle 80% of its filled states, over all its element's atoms, and its marks are the means around their 10% and 90% points. Its count includes its share of the bonds, so a formally empty shell has one too.", "What a shell has below the lowest energy that is counted, as in the 2s bands of N, O and F, is left out, so its count can be short.", "Energies are from the valence-band top, and states are counted down to −12 eV. A shell may have gaps between its marks, so its centre is a mean and needn't be a level. Weight in a distant band can pull a mark far out, and the centre too.", "The shares of the highest filled and the lowest empty state are means over any states that are degenerate with them. Those within 0.3 eV can differ, since a flatter band nearby can outweigh that state.", "The rest of the states lies in shells that aren't named, such as most elements' outer s, or in no orbital, as between the atoms. Most metals' empty p shells aren't projected on, so their neighbours' counts and shares take in part of that weight.", "The d shell of Y is wide enough to take in part of the neighbours' states, so its weight in the filled states can be too high.", "These states are calculated without spin–orbit coupling, which would split Au 5d.", "The remaining notes are on the crystal's structure and ground state.", "In our tests on compounds of Rh, Ir, Pd, Pt or Au with oxygen or a halogen, the gap in r²SCAN was typically 30 to 50% narrower than HSE06's, which may itself be too wide."], "values": {"filled_shells": {"Y 4d": {"electrons_per_atom": 1.2, "centre_eV": -3.19, "lower_mark_eV": -6.0, "upper_mark_eV": -1.0}, "Au 5d": {"electrons_per_atom": 8.8, "centre_eV": -4.2, "lower_mark_eV": -6.4, "upper_mark_eV": -1.2}, "O 2p": {"electrons_per_atom": 4.9, "centre_eV": -2.84, "lower_mark_eV": -6.0, "upper_mark_eV": -0.7}}, "shares_within_0.3_eV_of_the_valence_band_top_percent": {"O 2p": 78, "Au 5d": 17, "Y 4d": 2, "the rest": 3}, "shares_within_0.3_eV_of_the_conduction_band_bottom_percent": {"Au 5d": 40, "O 2p": 40, "Y 4d": 9, "the rest": 11}, "shares_of_the_highest_filled_state_percent": {"O 2p": 81, "Au 5d": 14, "Y 4d": 2, "the rest": 2}, "shares_of_the_lowest_empty_state_percent": {"Au 5d": 41, "O 2p": 35, "Y 4d": 11, "the rest": 12}}, "structure": {"cell": {"a": 3.423, "b": 6.778, "c": 5.52, "beta": 91.15}, "sites": [["Y", "2e", 0.2651, 0.25, 0.506], ["Au", "2a", 0, 0, 0], ["O", "2e", 0.8178, 0.25, 0.1636], ["O", "4f", 0.2441, 0.556, 0.3236]], "relaxed_in": "r²SCAN", "starting_structure": "a calculated one from the Alexandria database"}, "ground_state": {"method": "r²SCAN", "program": "our DFT code", "energy_above_hull_meV_per_atom": 6, "magnetic_order": "none"}, "notes_on_the_results": {"notes": ["The remaining notes are on the crystal's structure and ground state.", "The crystal lies 6 meV per atom above another structure of this formula, one built by analogy with a form of LaAuO₃, in space group Pbcm."]}, "run_times": {"this_property": ["Our DFT code, r²SCAN single point with density of states (10 atoms, 160 k-points, 1,280-point k-mesh for the density of states): 20 s on 16 vCPUs (AMD EPYC)."]}}